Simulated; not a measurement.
{"formula": "GaAlAs2", "space_group": "R3m", "property": "core-level shift in X-ray photoemission", "of": {"line": "Ga 2p", "reference": "gallium, in space group 64"}, "method": {"name": "r²SCAN without spin–orbit coupling, with a core electron taken out of one atom in a supercell of 64 atoms, and the valence electrons relaxed (ΔSCF). Our own script subtracts the reference crystal's result", "program": "VASP 6.6.1, with our DFT code and pydefect 0.10.1 for a charged supercell's images", "known_error": "In our tests on 31 lines of mostly covalent crystals with a gap and no oxygen or halogen, it missed the measured shifts by 0.3 eV on average, usually too high, and by about 0.9 in diamond, AlN and ZnS, while in ionic oxides most shifts were about 1 eV too high."}, "notes": ["The hole leaves the supercell charged. The screening part includes a correction of +0.18 eV for its periodic images, with the electrons' permittivity of 9.7 to 9.9 that our DFT code gives in r²SCAN.", "Counted from the valence band's top, as the known error's measurements of such crystals are too, a shift tells as much of that top as of the atom's charge. Counted from the Fermi level, as most spectra are, the line would lie higher by up to that top's real distance from the conduction band. The top is r²SCAN's, whose error differs between kinds of state, so a small shift between two crystals with unlike tops may be the functional's.", "A positive shift is a higher binding energy than the reference's. The initial-state part is from the level's depth in the ground state, and the screening part is positive where the hole is screened less well than in the reference. Satellites, vibrations and surfaces are left out.", "The level's depth is from the crystal's own cell, and the screening part from two runs of the supercell with the same settings, with the hole and without. There the hole's atom is a species of its own, and the others may have softer PAW files.", "The reference was calculated at its measured structure.", "The remaining notes are on the crystal's structure and ground state.", "The gap in r²SCAN is typically 20 to 30% too narrow, by our tests."], "values": {"binding_energy_from_the_valence_band_top_eV": 1116.51, "binding_energy_shift_eV": 0.11, "initial_state_part_eV": -0.52, "screening_part_eV": 0.63, "counted_from": "the valence band's top", "reference_counted_from": "the Fermi level"}, "structure": {"cell": {"a": 4.012, "c": 19.652}, "sites": [["Ga", "3a", 0, 0, 0], ["Al", "3a", 0, 0, 0.4995], ["As", "3a", 0, 0, 0.125], ["As", "3a", 0, 0, 0.6247]], "relaxed_in": "r²SCAN", "starting_structure": "a calculated one from the Materials Project"}, "ground_state": {"method": "r²SCAN", "program": "our DFT code", "energy_above_hull_meV_per_atom": 3, "magnetic_order": "none"}, "run_times": {"this_property": ["Our DFT code, r²SCAN DFPT permittivity and Born charges with their ground state (4 atoms, 196 k-points, 1,323-point k-mesh for the density and further k-points of its own for the field's response): 60 s on 4 vCPUs (AMD EPYC).", "pydefect, image-charge correction: 2 s on 4 vCPUs (AMD EPYC).", "Its runs, timed or not, include those on its reference."]}}